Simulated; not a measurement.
{"formula": "BiCu3O2(SeO3)2Cl", "space_group": "Pmmn", "property": "the electronic and static permittivities, Born charges and optical vibrations at Γ", "method": {"name": "the dielectric response, starting from the crystal as relaxed in PBE0", "program": "our DFT code", "as_run": ["Our DFT code calculated the response to a field and the vibrations at Γ by perturbation theory in PBE0, for the relaxed crystal, in its magnetic order. The force constants come from a coarser k-mesh than usual, on which soft polar vibrations come out too soft."], "in_general": "Perturbation theory gives the electronic permittivity and, except in most magnets, the Born charges. Where it can't take the ground state's functional, another stands in. Harmonic vibrations give the ions' part. Against measurements, r²SCAN's electronic permittivity was typically 5% off (HSE06's 2%), at worst 31% high or 66% low, and the top frequency 3%. Across 120 crystals, r²SCAN's static permittivity was typically 4% off below 20, and 21% above. Our DFT code gives the electrons' response and force constants. A repeat uses VASP. Our own scripts take slopes where runs give only forces or Berry phases, impose symmetry and sum rules, find the modes, and apply Gonze and Lee's formulas."}, "notes": ["Our DFT code calculated the response to a field and the vibrations at Γ by perturbation theory in PBE0, for the relaxed crystal, in its magnetic order. The force constants come from a coarser k-mesh than usual, on which soft polar vibrations come out too soft."], "caution": "Some of these results are doubtful; see the notes after them.", "values": {"electronic_permittivity": null, "static_permittivity": null, "refractive_index": null, "birefringence": null, "lowest_optical_vibration_at_Γ_in_cm⁻¹": null, "highest_vibration_at_Γ_without_the_longitudinal_shift_in_cm⁻¹": null, "highest_vibration_at_Γ_with_the_longitudinal_shift_in_cm⁻¹": null}, "structure": {"origin_choice": 2, "cell": {"a": 6.361, "b": 9.671, "c": 7.352}, "sites": [["Bi", "2a", 0.25, 0.25, 0.2359], ["Cu", "2a", 0.25, 0.25, 0.7944], ["Cu", "4c", 0, 0, 0], ["Se", "4e", 0.25, 0.5563, 0.6168], ["Cl", "2b", 0.25, 0.75, 0.1448], ["O", "4e", 0.25, 0.1142, 0.9915], ["O", "4e", 0.25, 0.1159, 0.5949], ["O", "8g", 0.0419, 0.5834, 0.7584]], "relaxed_in": "PBE0", "starting_structure": "a measured one from the Crystallography Open Database"}, "notes_on_the_results": {"notes": ["This tool's values are printed only as calculated, and are too unsure to count as results. It has a soft vibration that may be polar, which may need a finer k-mesh than is used for a cell of this size.", "Electronic permittivity ε∞, with the ions held: 3.94 along a, 3.92 along b and 3.51 along c, with a mean of 3.79. Well below the gap and above the vibrations, the mean gives a refractive index of 1.947, and the birefringence is 0.110. Light that passes straight through the layers has indices of 1.980 and 1.984, which differ by 0.004.", "Born charges in e, as means over directions, with their range over an element's sites: Bi +4.71, Cu +1.94 to +1.96, Se +2.86, Cl −1.40, O −1.90 to −1.74.", "The static permittivity is too unsure to count as a result. A vibration at Γ is imaginary, at 44i cm⁻¹, so in PBE0 the crystal would distort, unless zero-point motion or heat holds it. The ions' response holds only at a minimum. Moving the atoms along the vibration at 44i cm⁻¹ would lower the space group to Pmn2_1. From the electrons and the real vibrations alone, the static permittivity would be 11.5 along a, 9.41 along b and 7.26 along c, with a mean of 9.40.", "Optical vibrations at Γ, without the longitudinal shift, run from 44i to 886 cm⁻¹, and number 87. Other imaginary ones lie at 35i and 12i cm⁻¹. The lowest one's kinetic energy is 74% Cl and 25% Cu, and the highest one's 88% O and 12% Se. With the field that a long polar wave brings, the highest frequency in any direction is 886 cm⁻¹.", "By site, the lowest vibration's kinetic energy is 74% Cl, 14% Cu2 and 11% Cu1."], "on_the_method": {"caveats": ["This tool's values are printed only as calculated, and are too unsure to count as results. It has a soft vibration that may be polar, which may need a finer k-mesh than is used for a cell of this size.", "The static permittivity is too unsure to count as a result. A vibration at Γ is imaginary, at 44i cm⁻¹, so in PBE0 the crystal would distort, unless zero-point motion or heat holds it.", "Other imaginary ones lie at 35i and 12i cm⁻¹."]}}, "run_times": {"this_calculation": ["Our DFT code, PBE0 DFPT Γ-point phonons with their ground state (30 atoms, 12 k-points, spin-polarised): 2.2 h on 32 vCPUs (AMD EPYC).", "Our DFT code, PBE0 single point (30 atoms, 24 k-points, spin-polarised): 2.4 min on 16 vCPUs (Intel Xeon).", "Our DFT code, PBE0 DFPT permittivity and Born charges with their ground state (30 atoms, 24 k-points, spin-polarised): 35 min on 32 vCPUs (AMD EPYC).", "Together these used 91 vCPU-hours."]}}